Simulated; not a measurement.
{"formula": "CuInHfSe3", "space_group": "Cmcm", "property": "electric field gradients and quadrupole couplings", "method": {"name": "r²SCAN", "program": "dft", "known_error": "In our tests on 74 crystals, 83 quadrupole couplings of various elements lay typically 10% from the measured ones, and within 25% four times in five, though small ones can be far off."}, "notes": ["The gradients are for atoms at rest. Vzz is the tensor's principal value of largest size. A coupling is the size of eQVzz/h, for the isotope's tabulated quadrupole moment Q (Stone, IAEA, INDC(NDS)-0833, 2021). A site's number counts its element's sites in the structure's order.", "Spin–orbit coupling is left out, which can move the gradients at and beside In and Hf. In our tests it moved some heavy elements' by next to nothing, and Bi's in Bi₂Se₃ by over half.", "The remaining notes are on the crystal's structure and ground state.", "r²SCAN puts Cu's and Ag's filled d levels too high, so such a compound's gap is typically 0.6 to 1.1 eV too narrow, and can close."], "caution": "Some of these results are doubtful; see the notes after them.", "values": {"sites": {"Cu": {"Vzz_1e21_V_per_m2": 0.67, "asymmetry": 0.81, "Vzz_axis": "along c", "isotope": "63Cu", "quadrupole_coupling_size_MHz": 3.58, "highest_NQR_line_MHz": 1.98}, "In": {"Vzz_1e21_V_per_m2": -1.57, "asymmetry": 0.43, "isotope": "115In", "quadrupole_coupling_size_MHz": 29.3, "highest_NQR_line_MHz": 4.8}, "Hf": {"Vzz_1e21_V_per_m2": 6.81, "asymmetry": 0.75, "isotope": "177Hf", "quadrupole_coupling_size_MHz": 555, "highest_NQR_line_MHz": 112}, "Se1": {"Vzz_1e21_V_per_m2": -3.2, "asymmetry": 0.59}, "Se2": {"Vzz_1e21_V_per_m2": 5.6, "asymmetry": 0.16}}}, "structure": {"cell": {"a": 3.826, "b": 14.474, "c": 10.104}, "sites": [["Cu", "4c", 0, 0.4624, 0.25], ["In", "4c", 0, 0.747, 0.25], ["Hf", "4a", 0, 0, 0], ["Se", "4c", 0, 0.0669, 0.25], ["Se", "8f", 0, 0.3731, 0.0497]], "relaxed_in": "r²SCAN", "starting_structure": "a calculated one from the Open Quantum Materials Database"}, "ground_state": {"method": "r²SCAN", "program": "dft", "energy_above_hull_meV_per_atom": 74, "magnetic_order": "none"}, "notes_on_the_results": {"notes": ["By Löwdin's projections, Cu's d orbitals hold 9.75 electrons, and dxy + dx²−y² − (dxz + dyz)/2 − dz² is +0.05, with z along the axis of Vzz. These counts move charge from anions to cations, so they compare only between sites with like neighbours, and to about 0.03 electron. A positive imbalance makes Vzz more positive, but uneven p orbitals, which aren't counted, often outweigh it.", "Where the asymmetry is near 1, Vzz's sign and axis say little."]}, "run_times": {"this_property": ["r²SCAN single point with electric field gradients (12 atoms, 144 k-points): 28 s on 4 vCPUs (AMD EPYC).", "r²SCAN single point (12 atoms, 144 k-points): 41 s on 4 vCPUs (AMD EPYC).", "Together these used 4.6 vCPU-minutes."]}}